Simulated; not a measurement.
{"formula": "Mg3Ir2Al", "space_group": "Fd-3m", "property": "optical response and colour of a metal", "method": {"name": "r²SCAN", "program": "dft", "known_error": "In our tests on 21 metals, its reflectance near 633 nm missed the measured one by 4 percentage points in the median, but by 19 to 28 in copper, TiN and AuAl₂, and in an earlier test by 38 in VN."}, "notes": ["The spectrum is that of independent particles, without local fields or spin–orbit coupling. The free electrons' damping isn't calculated, but taken as 0.1 eV. The transitions between bands are smeared by 0.1 eV, and their lifetimes, which would smooth peaks and dips, are left out.", "A reflectance is a flat surface's at normal incidence, and the colour is that of its mirror reflection in daylight. They and ε are means over polarisations. The film is free-standing and has that mean ε, and the sunlight is AM1.5G. The sphere is far smaller than the wavelength, and a value for a range is a mean over photon energy.", "The lowest plasmon is taken as the first energy at which ε₁ rises through zero with an ε₂ under 2, or under 5 if that zero is sharp. The strongest peak of energy loss can lie far higher. Over 8 eV ε₁ often grazes zero, so the plasmon can be many eV wide, and another zero could have counted. Its energy hasn't been tested against measurement."], "values": {"unscreened_plasma_energy_of_free_electrons_eV": 3.22, "lowest_plasmon_eV": 19.15, "interband_onset_eV": null, "reflectance_percent": {"450 nm": 53, "550 nm": 53, "633 nm": 54, "650 nm": 54}, "permittivity_at_633_nm": {"ε1": 0.38, "ε2": 21}, "interband_ε2": {"0.5 eV": 49, "0.75 eV": 34, "1 eV": 29, "1.25 eV": 26, "1.5 eV": 28, "2 eV": 20, "3 eV": 15, "5 eV": 6.8}, "colour_CIELAB": {"L*": 78, "a*": 2, "b*": 0, "C*": 2}, "sunlight_absorbed_by_an_opaque_piece_percent": 44, "daylight_through_a_10_nm_film_percent": 24, "absorption_of_a_small_sphere_in_water_um2_per_um3": {"400 to 700 nm": 15, "700 to 1350 nm": 5.0}, "mean_interband_ε2_from_800_to_2500_nm": 32}, "structure": {"origin_choice": 2, "cell": {"a": 11.711}, "sites": [["Mg", "48f", 0.4239, 0.125, 0.125], ["Ir", "32e", 0.2127, 0.2127, 0.2127], ["Al", "16c", 0, 0, 0]], "relaxed_in": "r²SCAN", "starting_structure": "a guess, made by putting other elements into another crystal's structure, and relaxing or resizing it with learned potentials"}, "ground_state": {"method": "r²SCAN", "program": "dft", "energy_above_hull_meV_per_atom": 0, "magnetic_order": "none"}, "notes_on_the_results": {"notes": ["The mean ε₁ first rises through zero at 0.77 eV, but with an ε₂ of 36 that is too damped to count as a plasmon. The lowest zero that is sharp, or has little loss, is the plasmon at 19.15 eV.", "Up to 8 eV, the mean ε₂ of the transitions between bands has a local peak of 8.9 at 4.5 eV. It is already over 1 at 0.3 eV, the lowest energy that is looked at, so no onset is given. A clear window, in which it stays under 1 just above the plasmon, is looked for only where the plasmon lies under 5 eV.", "The absorption of a small sphere of it in water has no strong, clear peak between 0.5 and 5 eV, but rises to 76 μm² per μm³ by 5 eV. The sphere's plasmon needs ε₁ near −3.5 and a small ε₂."]}, "run_times": {"this_property": ["r²SCAN single point with independent-particle optics (24 atoms, 6×6×6 k-mesh, 294 bands, k·p interpolation between the k-points): 2.4 min on 4 vCPUs (AMD EPYC)."]}}